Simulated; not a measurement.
{"material": "amorphous Ta₅₀Ir₅₀", "nominal_atomic_percent": {"Ir": 50, "Ta": 50}, "how_its_cells_were_made": "The learned potential PET-MAD-S 1.6 cooled 6 melts of about 100 atoms (starting temperature 2700 to 3200 K) at 21 to 25 K/ps, with its pressure corrected to DFT's, to 45% of their starting temperature, and then to 300 K in a few ps. VASP, in r²SCAN at one k-point, without spin, then relaxed each glass's atoms and volume at 0 K. So fast a quench leaves more disorder than a real glass has, and the composition may really crystallise or unmix.", "cells": 6, "density": {"method": "The volume that VASP's r²SCAN gave after the learned potential's quench.", "known_error": "Against 31 measured amorphous metals it was 3% high on average, and its root-mean-square error in a change was 9%.", "g_per_cm3": 18.6}, "resistivity": {"method": "Calculated by the Kubo–Greenwood formula, in r²SCAN without spin, by our plane-wave PAW DFT code, at 500 eV on a shifted 3×3×3 mesh. The formula's delta function is broadened to a half-width of 0.1 eV at 1/e of its height. The cells' conductivities are averaged over the axes and then over the cells. The structure is VASP's relaxed one, with no thermal motion, so the temperature enters only by the Fermi function. Spin–orbit coupling, localisation beyond the cell, and a real sample's impurities, voids and surfaces are left out.", "known_error": "It narrowly missed our bar on 93 measured amorphous metals with under 40% of Mn, Fe and Co. It was about 10% low on average, and the root-mean-square error of the logarithm was 26% (32% among films), against 53% for one constant. By a split made afterwards, the 71 that are based on transition metals give 21% against 28%, with 83% of clearly different pairs in the right order, where our bar is 85%. All ten that measure over 300 µΩ cm came out at 0.4 to 0.7 of that. Only one of the 93 held nitrogen, and none was a boride or phosphide of an early transition metal.", "numerical_tests": "In tests on other cells, a 4×4×4 mesh moved seven resistivities by −2 to +7%. In PBEsol, 200 atoms moved three glasses' by about 1%, and raised a better conductor's by 19%. Our own sum on VASP's matrix elements agreed within 3% in three cells, in r²SCAN and PBEsol.", "cautions": ["Some of these results are doubtful; see the notes after them."], "at_300_k_microohm_cm": 208.0, "its_standard_error_over_the_cells": 7.0, "by_cell_microohm_cm": {"1": 221.0, "2": 184.0, "3": 214.0, "4": 228.0, "5": 191.0, "6": 214.0}, "at_other_broadenings_microohm_cm": {"0.05 eV": 219.0, "0.2 eV": 200.0, "0.4 eV": 184.0}, "notes_on_the_results": {"cautions": ["In cell 2, Bragg reflections are stronger than in most of our glasses, and such partial order can lower the resistivity.", "In cells 3 and 4, the program found no broadening at which the conductivity is level at 300 K.", "The ten checked alloys that were calculated at over 200 µΩ cm came out at 0.5 to 1.4 of their measured values, and mostly too low."]}}, "thermal_conductivity": {"method": "The electrons' part is from the same Kubo–Greenwood sums, in r²SCAN without spin, by our plane-wave PAW DFT code. The vibrations' part is by the harmonic theory of Allen and Feldman, in r²SCAN without spin, by our plane-wave PAW DFT code. That relaxed the atoms of cells 1 and 2 again, and found the force constants by perturbation theory, at 500 eV and Γ with the levels smeared by 0.2 eV. They were interpolated to 4×4×4 wavevectors, and the theory's delta function was given a standard deviation of 0.41 to 0.42 meV. The structure is frozen at every temperature. Anharmonicity and the long free paths of sound waves are left out.", "known_error": "It failed our check on 17 totals from laboratories, with a root-mean-square error of the logarithm of 44%, against 42% for a guess from one resistivity for all. Without one paper's three Fe–Sn films, whose values are indirect, those are 27 and 39%. By a split made afterwards, the seven non-magnetic ones, all bulk glasses of Zr or Pd, give 9 and 15%, but are too few to judge by. The electrons' part has the resistivity's error. In five non-magnetic glasses the vibrations' part was 0.4 to 0.8 of what the measured total leaves after the Wiedemann–Franz law. Only room temperature was compared.", "total_at_300_k_w_per_m_k": 4.12, "electrons_part_at_300_k_w_per_m_k": 3.57, "their_lorenz_number_v2_per_k2": 2.47e-08, "vibrations_part_at_300_k_w_per_m_k": 0.55, "total_by_temperature_w_per_m_k": {"100 K": 1.64, "150 K": 2.28, "200 K": 2.9, "250 K": 3.51, "300 K": 4.12, "400 K": 5.35, "500 K": 6.61, "600 K": 7.91}}, "thermopower": {"method": "The same Kubo–Greenwood sums, in r²SCAN without spin, by our plane-wave PAW DFT code.", "known_error": "It isn't converged in the mesh or the broadening, and halving or doubling that flipped its sign in about a third of 270 alloys. In three papers' nine glasses, eight of them based on Ca or Ga, its sign was right, and its root-mean-square error was 4 µV/K, against 6 for guessing zero. It didn't follow their changes with composition.", "at_300_k_microvolt_per_k": 0.3, "its_standard_error_over_the_cells": 1.0, "at_other_broadenings_microvolt_per_k": {"0.05 eV": -0.5, "0.2 eV": 2.1}}, "density_of_states": {"method": "Our sums over the same levels, in r²SCAN without spin, by our plane-wave PAW DFT code, each broadened by exp(−x²/s²) with s = 0.15 eV, and counting both spins.", "known_error": "It wasn't checked against measurements. A measured Sommerfeld coefficient is larger than the bare one, by the electrons' coupling to vibrations and spins.", "at_the_fermi_level_per_ev_and_atom": 0.61, "bare_sommerfeld_coefficient_mj_per_k2_and_mole_of_atoms": 1.4, "by_depth_below_the_fermi_level_per_ev_and_atom": {"0.5 eV": 0.72, "1 eV": 0.81, "1.5 eV": 0.88, "2 eV": 1.01, "2.5 eV": 1.09, "3 eV": 1.15, "3.5 eV": 1.19, "4 eV": 1.24, "4.5 eV": 1.24, "5 eV": 1.08, "5.5 eV": 0.93, "6 eV": 1.0, "6.5 eV": 0.62, "7 eV": 0.28, "7.5 eV": 0.16, "8 eV": 0.11}}, "thermodynamics": {"method": "Our harmonic sums over the modes of cells 1 and 2, in r²SCAN without spin, by our plane-wave PAW DFT code, at constant volume and with no part for electrons or spins.", "known_error": "They weren't checked against measurements. They leave out anharmonicity, expansion, the glass transition and the configurational entropy.", "heat_capacity_j_per_g_k": {"100 K": 0.101, "150 K": 0.117, "200 K": 0.124, "250 K": 0.127, "300 K": 0.129, "400 K": 0.131, "500 K": 0.132, "600 K": 0.133}, "vibrational_entropy_at_300_k_j_per_k_and_mole_of_atoms": 40.1, "zero_point_energy_mev_per_atom": 23.6}, "run_times": ["r²SCAN ground state and Kubo–Greenwood sums in our DFT code, 6 runs (100 atoms): 373 to 435 s each on 16 vCPUs (AMD EPYC).", "r²SCAN relaxation, perturbation theory and Allen–Feldman sums in our DFT code, 2 runs (100 atoms): 915 to 975 s each on 16 vCPUs (AMD EPYC)."]}